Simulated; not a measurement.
{"formula": "Sr2Cu4ZnSi3", "space_group": "P-4m2", "property": "plasma frequency and Fermi velocity", "method": {"name": "r²SCAN", "program": "The DFT code and BoltzTraP2 26.3.1", "known_error": "In our tests on 28 metals, its plasma frequencies missed the measured ones by 13% in the median and were mostly too high, most of all in the magnets Fe and FeSn, at 1.7 and 2.6 times the measured."}, "notes": ["BoltzTraP2 interpolated the bands from 720 irreducible k-points. The sums over the Fermi surface are at 300 K, without spin–orbit coupling. The plasma frequency is Drude's, unscreened. All electrons are taken to have one mean free path λ, which isn't calculated. Correlations that make electrons heavier are left out."], "structure": {"cell": {"a": 4.191, "c": 9.945}, "sites": [["Sr", "2g", 0, 0.5, 0.2457], ["Cu", "1a", 0, 0, 0], ["Cu", "1b", 0.5, 0.5, 0], ["Cu", "2g", 0, 0.5, 0.6293], ["Zn", "1c", 0.5, 0.5, 0.5], ["Si", "1d", 0, 0, 0.5], ["Si", "2g", 0, 0.5, 0.8759]], "relaxed_in": "r²SCAN", "starting_structure": "a calculated one from the Alexandria database"}, "values": {"plasma_frequency_eV": 4.93, "rms_fermi_velocity_1e5_m_per_s": 5.98, "resistivity_times_mean_free_path_1e-16_ohm_m2": 13.8, "lowest_plasma_frequency_eV": 4.36, "highest_plasma_frequency_eV": 5.2, "resistivity_times_mean_free_path_along_best_axis_1e-16_ohm_m2": 12.5, "resistivity_times_mean_free_path_along_worst_axis_1e-16_ohm_m2": 17.6}, "ground_state": {"method": "r²SCAN", "program": "dft", "energy_above_hull_meV_per_atom": 55, "magnetic_order": "none"}, "notes_on_the_results": {"notes": ["The plasma frequency is 5.20 eV in the ab plane and 4.36 along c, with a root mean square of 4.93. On their own k-mesh, these sums have 0.46 states per eV and atom at the Fermi level.", "The resistivity times λ is 12.5 × 10⁻¹⁶ Ω m² in the ab plane and 17.6 along c, with a harmonic mean of 13.8."]}, "run_times": {"this_property": ["r²SCAN single point with band energies (10 atoms, 256 k-points, bands at 56 k-points): 24 s on 4 vCPUs (AMD EPYC).", "r²SCAN single point with band energies, 6 runs (10 atoms, 256 k-points): from 12 s (bands at 126 k-points) to 27 s (bands at 320 k-points) on 16 vCPUs (AMD EPYC), summing to 2.0 min.", "BoltzTraP2, band interpolation and Boltzmann transport, 4 runs (10 atoms, 7 bands): from 5 s (56 irreducible k-points) to 12 s (720 irreducible k-points) on 4 vCPUs (AMD EPYC), summing to 34 s.", "Together these used 37 vCPU-minutes."]}}